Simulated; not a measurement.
{"material": "amorphous Si₆₆Al₁₄Ti₁₂B₈ oxide", "nominal_atomic_percent": {"Al": 4.84, "B": 2.77, "O": 65.4, "Si": 22.84, "Ti": 4.15}, "how_its_cells_were_made": "The learned potential PET-MAD-S 1.6 cooled 6 melts of about 101 atoms (starting temperature 4200 to 4500 K) at 120 K/ps, with its pressure corrected to DFT's, to 45% of their starting temperature, and then to 300 K in a few ps. VASP, in r²SCAN+rVV10 without spin, then relaxed each glass's atoms and volume at 0 K. Springs kept the hot anions from pairing. So fast a quench leaves more disorder than a real glass has, and the composition may really crystallise or unmix.", "cell": "Number 3 of 6. One cell's values scatter about the glass's.", "atoms_in_the_cell": {"Al": 5, "B": 3, "O": 66, "Si": 23, "Ti": 4}, "structure": {"method": "A learned potential's quench, last relaxed in r²SCAN+rVV10 by our DFT code.", "cubic_cell_side_angstrom": 11.252, "positions_angstrom": {"Al": [[9.15, 7.52, 2.63], [5.99, 2.42, 6.56], [10.02, 4.19, 2.25], [0.72, 1.53, 6.56], [8.86, 8.94, 0.26]], "B": [[6.49, 4.71, 8.38], [6.95, 6.64, 1.68], [8.45, 0.39, 10.66]], "O": [[5.27, 9.64, 11.11], [8.84, 1.47, 5.15], [2.74, 9.84, 5.14], [6.93, 1.25, 3.36], [6.53, 3.64, 7.57], [9.42, 5.82, 2.87], [10.6, 3.28, 9.05], [0.88, 7.46, 9.12], [9.08, 1.41, 10.0], [7.05, 0.36, 10.59], [5.47, 7.13, 10.35], [2.31, 1.55, 2.63], [10.63, 4.86, 5.29], [3.06, 4.26, 2.51], [8.46, 10.68, 8.2], [1.14, 9.94, 9.68], [6.45, 5.63, 0.94], [2.47, 0.01, 0.27], [0.51, 2.51, 5.18], [6.48, 5.99, 7.91], [4.61, 8.8, 3.75], [6.41, 4.6, 9.75], [3.19, 8.34, 10.05], [0.42, 8.62, 5.9], [2.82, 6.84, 3.29], [7.9, 7.57, 1.25], [4.56, 0.18, 3.91], [10.26, 4.25, 0.53], [0.99, 11.08, 6.53], [5.11, 10.19, 6.13], [6.66, 6.78, 3.01], [6.19, 7.06, 5.52], [4.77, 2.31, 2.39], [2.05, 4.78, 4.82], [0.19, 11.09, 1.58], [4.64, 1.37, 7.43], [7.45, 4.96, 4.64], [6.88, 0.83, 6.77], [2.4, 9.0, 7.58], [3.69, 3.14, 9.2], [9.33, 10.04, 5.84], [9.56, 7.81, 4.36], [2.45, 9.43, 2.43], [8.94, 2.99, 2.9], [9.61, 9.09, 1.97], [4.14, 5.02, 10.98], [7.23, 8.47, 7.45], [9.17, 0.33, 2.81], [2.96, 0.53, 9.12], [4.7, 5.31, 4.25], [4.16, 7.8, 1.28], [10.18, 8.01, 10.92], [0.31, 4.01, 3.0], [10.14, 5.89, 9.4], [11.0, 10.0, 3.86], [2.05, 2.27, 7.38], [8.64, 6.48, 6.48], [7.59, 9.07, 9.98], [5.65, 10.45, 8.67], [9.7, 8.33, 8.4], [5.33, 2.5, 5.0], [3.02, 2.75, 0.42], [10.37, 1.27, 7.57], [0.5, 1.15, 9.94], [1.64, 4.55, 10.29], [9.09, 10.67, 0.07]], "Si": [[5.57, 11.2, 7.27], [10.43, 1.71, 9.19], [6.18, 5.94, 4.34], [4.28, 10.07, 4.72], [8.49, 1.61, 3.54], [8.32, 9.11, 8.43], [1.73, 0.12, 10.09], [1.94, 8.66, 9.09], [5.64, 5.57, 10.78], [3.48, 8.21, 2.7], [3.08, 3.89, 10.53], [10.27, 10.5, 2.5], [7.14, 6.97, 6.83], [3.26, 1.88, 8.29], [10.55, 7.44, 9.48], [6.35, 10.25, 10.11], [10.38, 9.08, 5.04], [3.25, 2.73, 2.02], [5.39, 1.58, 3.69], [0.61, 3.98, 4.56], [3.14, 5.3, 3.74], [4.47, 8.22, 11.01], [1.63, 9.65, 6.3]], "Ti": [[8.89, 0.37, 6.61], [9.15, 5.75, 4.9], [11.04, 4.55, 10.24], [1.94, 11.13, 1.95]]}}, "density": {"method": "The volume that VASP's r²SCAN+rVV10 gave after the learned potential's quench.", "known_error": "It was 4% from the measured density (root mean square) in 45 oxide glasses and dense films.", "g_per_cm3": 2.4}, "thermal_conductivity": {"method": "Calculated by the harmonic theory of Allen and Feldman, in r²SCAN+rVV10 without spin, by our plane-wave PAW DFT code. That relaxed the cell's atoms again at its volume, to 0.003 eV/Å, and found its force constants by perturbation theory, at 500 eV and Γ. They were interpolated to 4×4×4 wavevectors, with the long-ranged forces of the Born charges. A mode's diffusivity sums its couplings to the others by the heat flux, and we gave that sum's delta function a Gaussian's standard deviation of 1.5 meV, which is four spacings of the lower half of the modes. The modes have Bose–Einstein statistics, and the structure is frozen at every temperature. Anharmonicity, the long free paths of sound waves, any electrons' heat and a film's interfaces are left out.", "known_error": "It usually reads low, and it failed its check on films. For about 55 bulk oxide glasses at room temperature, it gave a median 0.8 of the measured value, and 0.65 to 1.1 for eight in ten. About a quarter of those were measured as diffusivities, which we multiplied by our own heat capacities. For 19 oxide and nitride films the median was 0.8 too, but that range was 0.5 to 1.6, and it predicted the changes between one laboratory's films no better than assuming none. In–Zn and In–Ga–Zn oxides read 0.45 to 0.75, and no oxide of Hf or Zr could be checked. Other temperatures are nearly unchecked, and the cold values can be much lower still, as Si₃N₄'s was at 100 K.", "cautions": ["Some of these results are doubtful; see the notes after them."], "at_300_k_w_per_m_k": 0.943, "along_x_y_and_z_at_300_k_w_per_m_k": [0.946, 0.919, 0.966], "by_temperature_w_per_m_k": {"100 K": 0.487, "150 K": 0.666, "200 K": 0.789, "250 K": 0.877, "300 K": 0.943, "400 K": 1.03, "500 K": 1.09, "600 K": 1.13}, "notes_on_the_results": {"cautions": ["In this cell, some interpolated modes away from Γ are imaginary, and are left out."]}}, "dielectric_response": {"method": "Perturbation theory in r²SCAN+rVV10 by our DFT code, on a shifted 2×2×2 mesh, with the ions' part from the harmonic modes at Γ. One soft mode can dominate that part in a cell.", "known_error": "These weren't themselves checked against measurements. In 356 oxide cells both constants were a median 2% above those of a method in VASP, whose static constant erred by about 25% against measured oxides. That one was 1.6 to 1.8 times too high for five of nine films with much La or Zr, and only 0.4 to 0.6 of the four highest measured constants, those of Nb₂O₅, SrTa₂O₆, LaLuO₃ and a bismuth borate.", "electronic_dielectric_constant": 2.43, "static_dielectric_constant": 6.57, "mean_born_charges_e": {"Al": 2.75, "B": 2.27, "O": -1.72, "Si": 3.37, "Ti": 3.79}}, "run_times": ["r²SCAN+rVV10 relaxation, perturbation theory with a field and Allen–Feldman sums in our DFT code (101 atoms): 439 s on 16 vCPUs (AMD EPYC)."]}